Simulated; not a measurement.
{"formula": "Na3Sr2MoO6", "space_group": "C2/m", "property": "Bader charges", "method": {"name": "r²SCAN+U (U = 2.7 eV on Mo), with Bader's analysis of the density", "program": "our DFT code", "known_error": "In our tests on over 100 crystals, our DFT code's and VASP's mean charges of an element differed by 0.01 e in the median, and by about 0.3 e at most, in perchlorates, where our DFT code's match a calculation with all the electrons."}, "notes": ["A Bader charge is not an oxidation state: in a salt it's usually smaller, and in an alloy it also counts how the atoms share the space.", "Our own script averages the atoms' charges, and gives any maximum of the density on a bond between two like atoms of a non-metal or metalloid to those atoms.", "The remaining notes are on the crystal's structure and ground state.", "The gap in r²SCAN+U may be too narrow, but a U on Mo or W can also open a gap in a crystal that is really a metal.", "r²SCAN+U can choose the wrong magnetic order, or give one to a crystal that really has none.", "A U can give moments to a compound with one d electron that really has none, as it does the metal SrVO₃, and VO₂, whose ions really pair."], "structure": {"cell": {"a": 5.944, "b": 10.437, "c": 5.806, "beta": 109.41}, "sites": [["Na", "2a", 0, 0, 0], ["Na", "4g", 0, 0.3564, 0], ["Sr", "4h", 0, 0.168, 0.5], ["Mo", "2d", 0, 0.5, 0.5], ["O", "4i", 0.2815, 0, 0.7075], ["O", "8j", 0.2051, 0.3656, 0.7149]], "relaxed_in": "r²SCAN+U (U = 2.7 eV on Mo)", "starting_structure": "a calculated one from the Alexandria database"}, "values": {"mean_charges_e": {"Na": 0.87, "Sr": 1.55, "Mo": 2.58, "O": -1.38}, "mean_basin_volumes_Å3": {"Na": 8.8, "Sr": 16.6, "Mo": 9.7, "O": 16.7}}, "ground_state": {"method": "r²SCAN+U", "program": "our DFT code", "energy_above_hull_meV_per_atom": 43, "magnetic_order": "antiferromagnetic"}, "run_times": {"this_property": ["Our DFT code, r²SCAN+U single point with Bader charges (24 atoms, 144 k-points, spin-polarised): 1.8 min on 16 vCPUs (Intel Xeon)."]}}